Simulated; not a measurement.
{"series": "Guests in TaC, on the Ta site", "what_changes": "the guest", "about": "These values are gathered from the members' own records, and the series may have further members that aren't given here. A pair of members is compared in the methods that have both. The methods disagree on it if two put it in opposite orders, each by more than any stated margin, and it's otherwise too close to tell if one is within that margin. Signs are counted likewise. A percentage is null where the mean size is within the margin. Agreement between methods doesn't show that they're right.", "quantities": [{"quantity": "the solution energy from the guest's element, with the replaced atom going to its own pure element, in eV", "methods_and_checks": ["Calculated in the DFT code at 0 K, at r²SCAN's structures, which began from a learned potential's search. The other methods are single points. These solution energies haven't been checked against measurements."], "agreement": {"margin": 0.05, "PBEsol against r²SCAN": {"on_each_pair's_order": {"agree": 743, "disagree": 21, "too_close_to_tell": 16}, "mean_difference": 0.177, "mean_absolute_difference_as_percent_of_the_mean_size": 7.5}, "RPBE against r²SCAN": {"on_each_pair's_order": {"agree": 756, "disagree": 10, "too_close_to_tell": 14}, "mean_difference": 0.0005, "mean_absolute_difference_as_percent_of_the_mean_size": 4.6}, "optB86b-vdW against r²SCAN": {"on_each_pair's_order": {"agree": 753, "disagree": 12, "too_close_to_tell": 15}, "mean_difference": 0.0638, "mean_absolute_difference_as_percent_of_the_mean_size": 4.6}}}, {"quantity": "the migration barrier of the guest and a vacancy as a pair, along the easiest direction, in eV"}, {"quantity": "the activation energy at a fixed concentration of vacancies, in eV", "methods_and_checks": ["Calculated in the DFT code at 0 K, at r²SCAN's structures, which began from a learned potential's search. The other methods are single points. In compounds, activation energies were on average 51% off the measured ones, and 9 of 10 were too high. That misses our mark for the values."], "agreement": {"margin": 0.05, "PBEsol against r²SCAN": {"on_each_pair's_order": {"agree": 304, "disagree": 14, "too_close_to_tell": 33}, "mean_difference": 0.227, "mean_absolute_difference_as_percent_of_the_mean_size": 5.2}, "RPBE against r²SCAN": {"on_each_pair's_order": {"agree": 313, "disagree": 3, "too_close_to_tell": 35}, "mean_difference": -0.167, "mean_absolute_difference_as_percent_of_the_mean_size": 3.5}, "optB86b-vdW against r²SCAN": {"on_each_pair's_order": {"agree": 306, "disagree": 8, "too_close_to_tell": 37}, "mean_difference": 0.0626, "mean_absolute_difference_as_percent_of_the_mean_size": 2.3}}}, {"quantity": "the binding energy of the lowest pair of the guest and a vacancy, positive where they attract, in eV"}]}